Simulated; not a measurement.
{"formula": "Pt12Zn3Ga", "space_group": "P4/mmm", "property": "plasma frequency and Fermi velocity", "method": {"name": "r²SCAN", "program": "The DFT code and BoltzTraP2 26.3.1", "known_error": "In our tests on 28 metals, its plasma frequencies missed the measured ones by 13% in the median and were mostly too high, most of all in the magnets Fe and FeSn, at 1.7 and 2.6 times the measured."}, "notes": ["BoltzTraP2 interpolated the bands from 3876 irreducible k-points. The sums over the Fermi surface are at 300 K, without spin–orbit coupling. The plasma frequency is Drude's, unscreened. All electrons are taken to have one mean free path λ, which isn't calculated. Correlations that make electrons heavier are left out."], "structure": {"cell": {"a": 3.9, "c": 15.584}, "sites": [["Pt", "1a", 0, 0, 0], ["Pt", "1b", 0, 0, 0.5], ["Pt", "2g", 0, 0, 0.25], ["Pt", "4i", 0, 0.5, 0.1249], ["Pt", "4i", 0, 0.5, 0.3748], ["Zn", "1c", 0.5, 0.5, 0], ["Zn", "2h", 0.5, 0.5, 0.2495], ["Ga", "1d", 0.5, 0.5, 0.5]], "relaxed_in": "r²SCAN", "starting_structure": "a calculated one from the Alexandria database"}, "values": {"plasma_frequency_eV": 5.1, "rms_fermi_velocity_1e5_m_per_s": 4.26, "resistivity_times_mean_free_path_1e-16_ohm_m2": 8.85, "lowest_plasma_frequency_eV": 4.36, "highest_plasma_frequency_eV": 5.43, "resistivity_times_mean_free_path_along_best_axis_1e-16_ohm_m2": 7.92, "resistivity_times_mean_free_path_along_worst_axis_1e-16_ohm_m2": 11.6}, "ground_state": {"method": "r²SCAN", "program": "dft", "energy_above_hull_meV_per_atom": 8, "magnetic_order": "none"}, "notes_on_the_results": {"notes": ["The plasma frequency is 5.43 eV in the ab plane and 4.36 along c, with a root mean square of 5.10. On their own k-mesh, these sums have 0.81 states per eV and atom at the Fermi level.", "The resistivity times λ is 7.92 × 10⁻¹⁶ Ω m² in the ab plane and 11.6 along c, with a harmonic mean of 8.85."]}, "run_times": {"this_property": ["r²SCAN single point with band energies, 18 runs (16 atoms, 196 k-points): from 20 s (bands at 44 k-points) to 2.2 min (bands at 489 k-points) on 16 vCPUs, summing to 17 min.", "BoltzTraP2, band interpolation and Boltzmann transport, 5 runs (16 atoms, 14 bands): from 6 s (44 irreducible k-points) to 33 s (1,467 irreducible k-points) on 4 vCPUs (AMD EPYC), summing to 68 s.", "BoltzTraP2, band interpolation and Boltzmann transport (16 atoms, 14 bands, 3,876 irreducible k-points): 70 s on 32 vCPUs (Intel Xeon).", "Together these used 5.2 vCPU-hours."]}}